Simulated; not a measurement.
{"what": "Modifying a surface, as before an etch: added I, on bare Al(100)", "coverage": "8 I atoms in the cell, which is 6.3 per nm², or 1/2 for each (1×1) cell of the unreconstructed face", "series": "The coverage changes, through 1, 4, 8, 12 and 16 in the cell.", "method": "Plane-wave PAW DFT in our DFT code, with a smooth cutoff centred on 570 eV, a Γ-centred 3×3 mesh, a dipole correction, and Gaussian smearing of 0.2 eV, extrapolated to zero. Slabs and gases were relaxed in r²SCAN+rVV10. RPBE and rev-vdW-DF2 are single points on the r²SCAN+rVV10 structures and lattice, and of those only rev-vdW-DF2 has dispersion. The cell keeps the untreated lattice, so a modified layer can be strained. Energies have no zero-point, thermal or spin–orbit terms, and none is a barrier. Each slab's energy had a search for lower electronic states, spin-polarised ones included. Each gas is the lowest of a few shapes, in each functional's own lowest spin, which needn't be the measured ground state.", "starting_surface": "Al₈₀, over 127.3 Å². The slab was cut from the bulk crystal, with 5 atomic layers. The lowest 2 are held at the bulk's places.", "search": "Basin hopping with short anneals, on the learned potentials PET-MAD-XS and PET-MAD-S (1.6), which have no spin, tried 15,921 structures, with the added atoms on the surface, in its bonds and beneath it. From the lowest, 200 more were tried on another learned potential. The lowest structures with other added elements were also tried here, first on a learned potential. The surface's own atoms could move, but none was added or lost. A structure didn't count if a molecule had come off, if two like added atoms had bonded, if one lay among the held atoms, or if it stood over 6 Å above the starting top. DFT calculated 20 of them and relaxed 8, with PET-MAD-S choosing the optimiser's steps. DFT ranked them without spin, apart from the few that had a search for lower states. The lowest in this cell needn't be the real surface's form, nor one that it can reach.", "known_errors": "This kind's check against measurements passed for structures, and missed for energies and levels. In r²SCAN+rVV10, 25 bond lengths of adatoms on metals, Si and Ge were off by a mean 1.3% (0.03 Å), and the commonest site was right in all 30 layers, though for I on Ni(100) the lowest structure was a rebuilt one, and not the measured overlayer. It overbound H, O, Cl and I on metals by a mean 12% of the bond to the free atom (0.41 eV in 14 cases, against a mark of 8%), and by 28% in the four with a halogen. On those 14, rev-vdW-DF2 erred by 12% and RPBE by 5%. They take the lowest calculated coverage, which can be below the measured one. In r²SCAN+rVV10, eight changes of a work function, ionisation energy or electron affinity were off by a mean 38% (0.51 eV, against a mark of 25%), and 11 of 12 measured signs were right. The largest error was 87% (2.6 eV), for O on diamond, where the search found a rebuilt layer that the real surface needn't have. Against nine measured enthalpies of reactions among main-group gases, the bare electronic energies were off by a mean 2% (0.16 eV) in r²SCAN+rVV10, 8% in RPBE, 5% in rev-vdW-DF2 and 2% in HSE06. Against four of tungsten's fluorides, which also lack spin–orbit coupling, r²SCAN+rVV10 overbound by a mean 7% (0.9 eV). Removal energies haven't been checked against measurements, and aren't etch rates. They can jump by several eV between coverages, with how well the hole heals. Of about 1,600 whose remaining atoms another calculation also reached, a fifth were over 10% lower with the rest in its lowest known form. RPBE's removal energies can be far below the others'. In one test each on Si, TiN and HfO₂, relaxing the slabs in RPBE at its own volume raised them by 1, 5 and 19% (up to 0.65 eV), which closed under a fifth of that difference. A second search, twice as hard and from another seed, ended over 0.05 eV a cell above or below the first in 3 of 78 plain overlayers, and in 33 of 76 rebuilt layers. Those 33 differed by a median 3% of the mean reaction energy (0.04 eV), and four by over 10%. On the same structures and one k-point, VASP differed from our DFT code by a mean 0.7% in both 173 reaction energies (0.01 eV) and 100 removal energies (0.03 eV). Lower structures can still have been missed. A rebuilt layer's shift of levels depends on the structure that its search ended in, which all the methods share. In 76 such layers a second search moved it by a mean 22% (0.24 eV) in r²SCAN+rVV10, and by up to 2 eV, with a change of sign. It moved 78 plain overlayers' shifts by a mean 4%, and seven of those by 0.05 to 0.5 eV.", "lowest_structure_in_r²SCAN+rVV10": "Back bonds broken in the cell: 28. Added atoms that lie beneath a neighbour: 0. Atoms other than H, N, O, S and halogens that lie over 1.2 Å from the starting places that they best match: 4 Al (up to 4.6 Å; 4 lifted by over 1.5 Å, and at most 1.6). New bonds among the surface's own atoms: 14 Al–Al.", "reaction_energies_eV (negative is downhill)": [{"reaction": "1/2 I₂(g) → I(surface)", "mean_from_the_starting_surface": {"r²SCAN+rVV10": -1.59, "RPBE": -1.08, "rev-vdW-DF2": -1.49}, "methods_on_its_sign": "they agree", "mean_from_4_to_8_in_the_cell": {"r²SCAN+rVV10": -1.61, "RPBE": -1.02, "rev-vdW-DF2": -1.56}}, {"reaction": "I(g) → I(surface)", "mean_from_the_starting_surface": {"r²SCAN+rVV10": -2.64, "RPBE": -2.07, "rev-vdW-DF2": -2.61}, "methods_on_its_sign": "they agree"}, {"reaction": "HI(g) → I(surface) + 1/2 H₂(g)", "mean_from_the_starting_surface": {"r²SCAN+rVV10": -1.54, "RPBE": -1.04, "rev-vdW-DF2": -1.48}, "methods_on_its_sign": "they agree"}], "taking_off_an_atom": {"about": "The energy to take one atom of the surface into the gas, alone or with ligands from within 5 Å. PET-MAD-S ranked up to 12 unlike atoms that have enough within that reach, mostly with only their own and the nearest others, and DFT relaxed what the easiest of those left behind. That had no further search, so each value is an upper bound on its reaction's energy in this cell. A lone atom was taken from a modified site. Bonds and moves are net changes, since a like atom can drop into the hole. Only these products were tried.", "from_this_surface": [{"leaves_as": "AlI(g)", "its_unpaired_electrons_in_r²SCAN+rVV10": 0, "energy_eV": {"r²SCAN+rVV10": 2.61, "RPBE": 1.47, "rev-vdW-DF2": 2.1}, "methods_on_the_sign": "they agree", "bonds_cut": {"Al–Al": 5}, "its_ligands": "It had 1 of its 1 ligand already.", "atoms_tried": 4, "largest_move_of_the_rest_Å": 0.58}, {"leaves_as": "AlI₃(g)", "its_unpaired_electrons_in_r²SCAN+rVV10": 0, "energy_eV": {"r²SCAN+rVV10": 2.6, "RPBE": 0.99, "rev-vdW-DF2": 2.41}, "methods_on_the_sign": "they agree", "bonds_cut": {"Al–Al": 5, "Al–I": 3}, "its_ligands": "It had 1 of its 3 ligands, and took 2 from other atoms.", "atoms_tried": 4, "largest_move_of_the_rest_Å": 1.7}], "from_the_starting_surface": [{"leaves_as": "Al(g)", "its_unpaired_electrons_in_r²SCAN+rVV10": 1, "energy_eV": {"r²SCAN+rVV10": 4.15, "RPBE": 3.53, "rev-vdW-DF2": 3.69}, "methods_on_the_sign": "they agree", "bonds_cut": {"Al–Al": 8}, "atoms_tried": 1, "largest_move_of_the_rest_Å": 0.09}]}, "the_modified_layer": {"about": "All in r²SCAN+rVV10, as means over each group. For the surface's own atoms, two numbers are the values before and after the modification. Bonds are judged by distance. A back bond joins two of the starting surface's atoms, other than H and terminal groups, and counts as broken once it's 25% longer or another atom has gone into it. ICOHP (more negative for a stronger covalent bond, and not a bond energy) and the bond order ICOBI come from our DFT code's own, still provisional projection, and compare only between bonds of the same elements. Bader's charges are left out where their basins are in doubt. Löwdin's depend on the projection, and show only trends.", "added_atoms": [{"atoms": "4 I, bonded to 2 Al", "height_over_those_Å": 1.8, "Bader_charge_e": -0.71, "Löwdin_charge_e": 0.06, "I–Al": {"length_Å": 2.778, "range_Å": [2.72, 2.83], "ICOHP_eV": -3.19, "ICOBI": 0.53}}, {"atoms": "4 I, bonded to 1 Al", "height_over_those_Å": 2.37, "Bader_charge_e": -0.7, "Löwdin_charge_e": -0.08, "I–Al": {"length_Å": 2.495, "ICOHP_eV": -6.12, "ICOBI": 1.03}}], "lowest_and_highest_added_atom_over_the_starting_top_Å": [1.81, 3.93], "mean_distance_to_the_nearest_like_added_atom_Å": {"I": 4.05}, "the_surface's_atoms": [{"atoms": "8 Al, bonded to 1 I of the added atoms", "rise_Å": 0.01, "Bader_charge_e": [0.0, 0.39], "change_of_Löwdin_charge_e": 0.05, "back_bonds_an_atom": {"before": 8.0, "kept": 7.0, "broken": 1.0, "new": {"Al": 1.0}}, "kept_back_bonds": {"to": "Al", "length_Å": [2.842, 2.879], "ICOHP_eV": [-1.99, -1.78], "ICOBI": [0.31, 0.275]}}, {"atoms": "4 lifted Al, bonded to 1 I of the added atoms", "rise_Å": 1.56, "Bader_charge_e": [0.0, null], "change_of_Löwdin_charge_e": 0.08, "back_bonds_an_atom": {"before": 8.0, "kept": 1.0, "broken": 7.0, "new": {"Al": 4.0}}, "kept_back_bonds": {"to": "Al", "length_Å": [2.82, 2.708], "ICOHP_eV": [-2.58, -2.47], "ICOBI": [0.39, 0.396]}}], "broken_back_bonds_in_the_cell": 28}, "levels_eV": {"work_function_before_and_after": {"r²SCAN+rVV10": [4.42, 5.23], "RPBE": [4.24, 5.01], "rev-vdW-DF2": [4.44, 5.24]}, "its_change": {"r²SCAN+rVV10": 0.81, "RPBE": 0.77, "rev-vdW-DF2": 0.8}}, "other_structures": {"others_that_r²SCAN+rVV10_relaxed_to_within_0.01_to_0.2_eV_a_cell": 2, "some_with_other_sites_or_bonds (which needn't be the next lowest)": [{"r²SCAN+rVV10_energy_above_this_one_eV_a_cell": 1.45, "added_atoms": "8 I bonded to 2 Al. Broken bonds of the surface's own: 0."}]}, "structure": {"about": "Relaxed in r²SCAN+rVV10, in Cartesian Å, and without its 48 deepest atoms.", "cell": [[11.281, 0.0, 0.0], [0.0, 11.281, 0.0], [0.0, 0.0, 27.0]], "added": ["I 0.70 5.28 13.99", "I 6.34 10.92 13.99", "I 7.76 6.00 13.99", "I 2.12 0.36 13.99", "I 9.30 1.84 11.86", "I 3.66 7.48 11.86", "I 4.80 3.80 11.86", "I 10.44 9.44 11.86"], "others": ["Al 8.49 5.73 11.62", "Al 11.25 5.55 11.62", "Al 2.85 0.09 11.62", "Al 5.61 11.19 11.62", "Al 9.78 3.86 10.10", "Al 4.32 1.78 10.10", "Al 9.96 7.42 10.10", "Al 4.14 9.50 10.10", "Al 7.21 1.36 10.02", "Al 1.57 7.00 10.02", "Al 6.89 4.28 10.02", "Al 1.25 9.92 10.02", "Al 7.00 9.80 9.88", "Al 1.36 4.16 9.88", "Al 7.11 7.12 9.88", "Al 1.46 1.48 9.88", "Al 8.47 0.00 8.02", "Al 5.63 5.64 8.02", "Al 11.27 11.28 8.02", "Al 2.83 5.64 8.02", "Al 5.59 11.28 7.99", "Al 8.51 5.64 7.99", "Al 11.23 5.64 7.99", "Al 2.87 0.00 7.99", "Al 5.64 2.84 7.97", "Al 11.28 8.48 7.97", "Al 8.47 2.80 7.97", "Al 2.83 8.44 7.97", "Al 11.22 2.78 7.96", "Al 5.58 8.42 7.96", "Al 8.52 8.50 7.96", "Al 2.88 2.86 7.96"]}, "run_times": ["r²SCAN+rVV10 relaxation of the starting surface in our DFT code, with other functionals' single points (80 atoms): 483 s on 16 vCPUs (AMD EPYC).", "r²SCAN+rVV10 relaxations of a gas in our DFT code, with other functionals' single points, 7 runs (1 to 4 atoms): 29 to 1,029 s each on 8 vCPUs (AMD EPYC, Intel Xeon).", "relaxations with the treatment undone, on the learned potential PET-MAD-S (1.6): 20 s on 32 vCPUs (AMD EPYC 9755).", "r²SCAN+rVV10 relaxations of the surfaces that products leave behind, in our DFT code, with other functionals' single points, 2 runs (79 to 84 atoms): 446 to 1,456 s each on 32 vCPUs (AMD EPYC 9755, Intel Xeon).", "basin hopping on the learned potentials PET-MAD-XS and PET-MAD-S (1.6), 2 runs (88 atoms): 1,403 to 1,871 s each on 16 vCPUs (AMD EPYC).", "random changes to structures, with no calculation: 8 s on 4 vCPUs (AMD EPYC).", "relaxations with a learned potential, and not DFT, 3 runs (88 atoms): 1 to 14 s each on one shared H100.", "r²SCAN+rVV10 relaxations of a coverage's candidates in our DFT code, with other functionals' single points (88 atoms): 1,161 s on 32 vCPUs (AMD EPYC)."]}